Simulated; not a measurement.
{"formula": "HfTi3N2", "space_group": "Amm2", "property": "relaxed structure and formation energy", "method": {"name": "r²SCAN", "program": "dft", "known_error": "On compounds other than oxides and halides in our tests, it missed measured formation enthalpies by 0.06 eV per atom and volumes by 1.6% on average. Its competing phases and elements may have used one too. Put on one zero, their energies agreed within 0.13 meV per atom in nine of ten, but about one magnetic run in fifty ended in another state."}, "notes": ["A learned potential took the relaxation's first steps, and DFT finished it. No distortion of lower symmetry was looked for, except any that an order of spins or orbitals brings, so the crystal may be unstable against one.", "The values with spin–orbit coupling rest on a further run, with no atom moved. All the others leave it out.", "The hull is built from a list of measured and predicted phases of these elements, in the same method. Most of those were relaxed by a learned potential and then loosely by DFT, which in a few left the potential's cell as it was.", "In our tests the cohesive energies of 22 transition metals missed by 0.4 eV per atom on average, and a compound carries its elements' errors in proportion.", "The states at the Fermi level are averaged over about 0.1 eV.", "A label such as Ti1 counts that element's sites, in the structure's order.", "The formation energy is relative to hcp Hf, ω-Ti (lower in r²SCAN than its usual form) and N₂ molecules.", "Our list of phases has no other structure of this formula, so none was compared."], "values": {"formation_energy_eV_per_atom": -1.406, "energy_above_hull_meV_per_atom": 30, "cohesive_energy_eV_per_atom": 6.4, "band_gap_eV": 0.0, "states_at_fermi_level_per_eV_per_atom": 0.45, "unenhanced_sommerfeld_coefficient_mJ_per_K2_per_mol_of_atoms": 1.07, "density_g_per_cm3": 7.42, "volume_Å3_per_atom": 13.05, "magnetic_order": "none", "formation_energy_with_spin_orbit_eV_per_atom": -1.406, "band_gap_with_spin_orbit_eV": 0.0, "states_at_fermi_level_with_spin_orbit_per_eV_per_atom": 0.46, "dimensions_of_bonding": 3, "is_polar": true, "nearest_neighbours_Å": {"Ti–N": 2.08, "Hf–N": 2.19}, "neighbours": {"Hf": "3 N (1 at 2.19 and 2 at 2.21 Å), 11 Ti (9 at 2.98 to 3.00 and 2 at 3.56 Å) and 2 Hf at 3.09 Å", "Ti1": "3 N at 2.08 Å, 3 Hf (1 at 2.99 and 2 at 3.56 Å) and 10 Ti (4 at 2.99, 4 at 3.00 and 2 at 3.09 Å)", "Ti2": "3 N at 2.09 Å, 7 Ti at 2.81 to 3.09 Å and 4 Hf (2 at 2.98 and 2 at 3.00 Å)", "N1": "5 Ti (1 at 2.08 and 4 at 2.09 Å) and 1 Hf at 2.19 Å [NTi₅Hf octahedron, angles 85 to 95°]", "N2": "4 Ti (2 at 2.08 and 2 at 2.09 Å) and 2 Hf at 2.21 Å [NTi₄Hf₂ octahedron, angles 88 to 96°]"}, "lowest_mixture_of_other_formulas": [{"formula": "Ti2N", "space_group": "P4_2/mnm", "share_of_atoms": 0.625, "formation_energy_eV_per_atom": -1.458, "structure_is_from": "the Materials Project"}, {"formula": "HfTi2N2", "space_group": "Immm", "share_of_atoms": 0.208, "formation_energy_eV_per_atom": -1.675, "structure_is_from": "Alexandria"}, {"formula": "Hf3N", "space_group": "P6_322", "share_of_atoms": 0.167, "formation_energy_eV_per_atom": -1.051, "structure_is_from": "Alexandria"}], "energy_above_that_mixture_meV_per_atom": 30}, "structure": {"cell": {"a": 3.086, "b": 6.994, "c": 7.258}, "sites": [["Hf", "2a", 0, 0, 0], ["Ti", "2a", 0, 0, 0.4114], ["Ti", "4e", 0.5, 0.2008, 0.7064], ["N", "2a", 0, 0, 0.698], ["N", "2b", 0.5, 0, 0.2186]], "relaxed_in": "r²SCAN", "before_relaxation": {"source": "a calculated one from the Open Quantum Materials Database", "space_group": "Amm2", "cell": {"a": 3.094, "b": 7.01, "c": 7.252}, "sites": [["Hf", "2a", 0, 0, 0], ["Ti", "2a", 0, 0, 0.4118], ["Ti", "4e", 0.5, 0.2011, 0.7052], ["N", "2a", 0, 0, 0.6991], ["N", "2b", 0.5, 0, 0.2165]]}}, "notes_on_the_results": {"notes": ["The relaxed crystal is itself among the listed phases, one from OQMD.", "No lower state came from starting with parallel spins."]}, "run_times": {"relaxation_and_ground_state": ["The learned potential PET-MAD, first guess at the structure, which DFT may not use (6 atoms): 12 s on 4 vCPUs (AMD EPYC).", "r²SCAN single point, 5 runs (6 atoms): from 7 s (400 k-points, light settings) to 17 s (1,100 k-points) on 4 vCPUs (AMD EPYC), summing to 57 s.", "r²SCAN relaxation (6 atoms, 512 k-points, 5 steps): 22 s on 4 vCPUs (AMD EPYC).", "r²SCAN relaxation (6 atoms, 1,100 k-points, 4 steps): 12 s on 16 vCPUs (AMD EPYC).", "r²SCAN single point with band energies (6 atoms, 576 k-points, bands at 443 k-points): 9 s on 16 vCPUs (AMD EPYC).", "r²SCAN single point with density of states (6 atoms, 250 k-points, 2,000-point k-mesh for the density of states): 11 s on 4 vCPUs (AMD EPYC).", "r²SCAN+SOC single point with density of states (6 atoms, 250 k-points, 2,000-point k-mesh for the density of states): 15 s on 16 vCPUs (AMD EPYC).", "Together these used 16 vCPU-minutes."]}}